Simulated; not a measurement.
{"formula": "SrCaCuO3", "space_group": "C2/m", "property": "refractive index and optical absorption", "method": {"name": "r²SCAN by independent particles, moved to HSE06's gap, without excitons, local fields, phonons or spin–orbit coupling", "program": "dft", "known_error": "We have no test on magnets, and in our tests on 54 other crystals with direct gaps over 1.2 eV, it missed the refractive index measured below the gap by 3% on average."}, "notes": ["The onsets share the error of HSE06's gap. In our tests on nine magnetic oxides of copper, HSE06's gap was always wider than the measured one, by 1.4 eV on average.", "The remaining notes are on the crystal's structure and ground state.", "r²SCAN can choose the wrong magnetic order, or give one to a crystal that really has none."], "caution": "Some of these results are doubtful; see the notes after them.", "values": {"refractive_index_at_long_wavelengths": 2.1, "electronic_permittivity": 4.48, "refractive_index_at_589_nm": 2.22, "refractive_index_at_589_nm_by_polarisation": {"along c": 1.88, "perpendicular to the bc plane": 2.03, "along b": 2.74}, "birefringence_at_long_wavelengths": 0.61, "birefringence_at_589_nm": 0.856, "abbe_number": 11, "onset_of_direct_absorption_at_1_per_μm_eV": 3.5, "onset_above_band_gap_eV": 0.35, "onset_of_direct_absorption_at_10_per_μm_eV": 3.53, "direct_absorption_at_589_nm_per_μm": 0, "efficiency_of_an_ideal_solar_cell_0.5_μm_thick_by_direct_absorption_percent": 1.1}, "structure": {"cell": {"a": 12.828, "b": 3.841, "c": 6.774, "beta": 105.24}, "sites": [["Sr", "4i", 0.1471, 0, 0.0754], ["Ca", "4i", 0.1492, 0, 0.5721], ["Cu", "4i", 0.4987, 0, 0.7318], ["O", "4i", 0.0008, 0, 0.2675], ["O", "4i", 0.3404, 0, 0.6593], ["O", "4i", 0.3445, 0, 0.184]], "relaxed_in": "r²SCAN", "starting_structure": "a calculated one from the Alexandria database"}, "ground_state": {"method": "r²SCAN", "program": "dft", "energy_above_hull_meV_per_atom": 8, "magnetic_order": "antiferromagnetic"}, "notes_on_the_results": {"notes": ["Every transition is moved up by 2.27 eV, which makes the least direct gap 3.49 eV, as in HSE06. The band gap in HSE06 is 3.15 eV, and without phonons nothing is absorbed between the two.", "The transition across r²SCAN's least direct gap is forbidden or nearly so: its Kane energy 2|p|²/m is under 0.01 eV. The first transition at that point whose mean Kane energy is 1 eV or more lies 0.08 eV higher. But absorption is strong just above that gap, so the transition across the least direct gap doesn't describe the edge.", "Some polarisation reaches 1 per μm at 3.50 eV, and at 3.58 eV all of them do, a spread of 0.09 eV. The first polarisation lies along b and the last along c, 89° apart.", "Up to 10 eV, the mean ε₂, smoothed, has peaks of 13 at 3.6 eV, 1.0 at 5.0 eV and 5.1 at 6.7 eV.", "The mean indices, the absorption, its onsets and the efficiency are from n and k averaged over the three principal polarisations, whose permittivities are the eigenvalues of the complex tensor. The electronic permittivity is the mean of those eigenvalues in the static limit, and so needn't be the mean index squared.", "Sunlight (AM1.5G) offers 1.2 mA/cm² above the band gap of 3.15 eV, of which a film 500 nm thick on a mirror, with no reflection at its front, absorbs 0.4 by direct transitions. With only the radiative loss of a perfect absorber with that gap, a film's efficiency would be 1.1%. With so indirect a gap a real film also absorbs with a phonon's help, as silicon does, and could be far more efficient. That is as uncertain as the absorption near the edge.", "The shift exceeds the gap that it corrects, so the strength of the absorption near the edge is uncertain. Where that absorption is strong, the index is uncertain too, even at long wavelengths. In a magnet one shift for all transitions is crude, and those within an ion's own shell, which colour many such crystals, are missing.", "The remaining notes are on the crystal's structure and ground state.", "Without a U, the gap in r²SCAN of a compound with moments on an open d shell can be several times too narrow."]}, "run_times": {"this_property": ["HSE06 single point with band energies (24 atoms, 3×3×3 k-mesh, bands at 11 k-points, spin-polarised): 1.7 min on 16 vCPUs (AMD EPYC).", "r²SCAN single point with independent-particle optics, 2 runs (24 atoms, 140 k-points, spin-polarised): 1.9 min (1 k-point for the optics, 71 empty bands) and 41 min (110 empty bands) on 16 vCPUs (AMD EPYC).", "Together these used 12 vCPU-hours."]}}